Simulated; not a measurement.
{"property": "the formation energy and dipole of a step, from a vicinal face", "crystal": "fcc Cu", "terrace": "(100)", "step": "the step along [010]", "vicinal_face": "(501)", "PBEsol_sizes_ang": {"terraces' width": 8.92, "step's period": 3.57, "step's height": 1.78}, "series": ["The step along [010] on Cu(100), by the terraces' width", "The step along [010] between (100) terraces, on the (501) faces of fcc crystals, by the crystal"], "method": "Plane-wave PAW DFT in VASP 6.6.1, in r²SCAN+rVV10, PBEsol, RPBE and LDA, with the dataset Cu (made for PBE), a cutoff of 400 eV and 0.3 eV of first-order Methfessel–Paxton smearing, from which the energies are extrapolated to none. In rVV10, b is 11.95. PBEsol relaxed the atoms, keeping their symmetry, until no force passed 0.006 eV/Å, with rough real-space projectors and 24 k-points in the whole zone. Each method's energy is a single point on that structure, stretched to the method's own bulk lattice, on 120 k-points in PBEsol and as dense a mesh in the others. Each slab's energy includes a small correction for the truncation of its Ewald sum. The runs have no spin. There is no spin–orbit, zero-point or thermal term. No reconstruction was tried, though some real faces and edges have one.", "definitions": "A vicinal face is a regular staircase of terraces and steps, each one layer high. The step's energy is the face's energy less that of its terraces, for each period or length of step, so it includes the steps' interaction at this spacing. The terraces' part is read from a straight line through the energies of relaxed flat slabs of 4 to 15 layers, whose single points have 1936 k-points, at as many Cu atoms for the area projected on the terrace. That fit, and the mean that gives the terrace's work function, weight the thicker slabs more. The dipole is the fall in the work function from the flat terrace's, times the face's area for each period of step and the vacuum's permittivity, and is positive with its positive end outward. Each slab was cut from the bulk crystal with a centre of inversion, so that its two faces are alike, and no atom is held. Lengths are in Å, and atoms are listed from the outermost in. Neighbours are those within 3.03 Å as cut. An atom's move and the mean change in its distances to them are from the slab as cut. Its d centre is the mean energy of its filled d states, relative to the Fermi level.", "known_errors": "This method missed our check against 13 measured step energies, some of which are free energies at high temperature. r²SCAN+rVV10's median error was 17% (PBEsol 11%, LDA 14%, RPBE 41%), within our mark of 20%, but only 61% of clearly different pairs came in the right order, where we asked for 80%. Its eight values on Cu, Ag, Pt and Pb were all within 20%, and two on TiN(100) within 31%. On Nb(110) it was five times the measured value, whose surface probably held oxygen. Its dipoles were 28% under the measured one on Cu(111), and 76% under on Pt(111). In PBEsol tests, steps' energies on Cu(111), Cu(100), Ru(0001), Mo(110) and Ir(111) stayed within ±1.5% in slabs 16 to 24 Å thick. Al's were up to 17% higher at 18 Å than at 24 Å with a denser k-mesh and wider smearing, and their dipoles were up to 3.5 times as large, or of the other sign. From 24 to 36 Å, four of Al's then stayed within ±3%, though their dipoles still moved by 10 to 28%. One on Ir(110) varied by ±9% from 18 to 30 Å, one on Pb(100) by ±10% from 18 to 24 Å, and one on Pb(111) by ±13% from 18 to 36 Å. On wide terraces of Cu and Ag, a k-mesh 1.7 times as dense each way moved them by 1 to 3%. Relaxing in each method moved those on Cu, Ru, Mo and TiN(100) by at most 0.5%. None of 13 steps found a lower structure when shaken in a cell twice as long.", "step_energy_meV_per_period": {"r²SCAN+rVV10": 330, "PBEsol": 316, "RPBE": 235, "LDA": 330}, "step_energy_meV_per_ang": {"r²SCAN+rVV10": 92.3, "PBEsol": 88.5, "RPBE": 63.8, "LDA": 93.5}, "agreement": "The methods agree on its sign, and their range is 31% of their mean.", "changes_in_PBEsol's_energy_per_period_in_numerical_checks": {"a slab about 13 Å thick in place of 18": "+9 meV (3%)", "a k-mesh about 1.25 times as coarse each way": "-9 meV (3%)", "the two flat slabs of the nearest thicknesses in place of the line through all": "+2 meV (1%)"}, "vicinal_face's_surface_energy_J_per_m2": {"r²SCAN+rVV10": 2.117, "PBEsol": 1.91, "RPBE": 1.31, "LDA": 2.099}, "vicinal_face's_work_function_eV": {"r²SCAN+rVV10": 4.48, "PBEsol": 4.51, "RPBE": 4.21, "LDA": 4.77}, "step_dipole_debye_per_period": {"r²SCAN+rVV10": 0.114, "PBEsol": 0.109, "RPBE": 0.099, "LDA": 0.106}, "change_in_PBEsol's_dipole_on_the_thinner_slab": "-0.008 debye (7%)", "in_PBEsol": {"missing_neighbours_per_period_beyond_the_terraces'": 2.0, "estimate_from_the_terrace's_energy_and_square_roots_of_neighbour_counts_meV_per_period": 397, "fall_in_the_step's_energy_by_relaxation_meV_per_period": 55, "slab": {"face": "(501)", "atoms": {"Cu": 50}, "thickness_in_the_terrace's_layers": 10.0, "cell_ang": [[3.57, 0.0, 0.0], [0.0, 9.1, 0.0], [0.0, 0.0, 29.2]], "upper_face's_atoms_that_lack_neighbours": ["Cu at 2.68 6.40 23.04; 6 neighbours; moved by +0.00 -0.07 -0.13; bonds -2.7%; d centre -2.30 eV", "Cu at 0.89 4.70 22.73; 8 neighbours; moved by +0.00 -0.02 -0.09; bonds -1.4%; d centre -2.48 eV", "Cu at 2.68 2.97 22.41; 8 neighbours; moved by +0.00 +0.00 -0.06; bonds -1.0%; d centre -2.46 eV", "Cu at 0.89 1.24 22.09; 8 neighbours; moved by +0.00 +0.01 -0.03; bonds -0.9%; d centre -2.45 eV", "Cu at 2.68 8.59 21.81; 9 neighbours; moved by +0.00 +0.01 +0.03; bonds -0.3%; d centre -2.54 eV", "Cu at 0.89 6.87 21.47; 11 neighbours; moved by +0.00 +0.04 +0.04; bonds -0.3%; d centre -2.82 eV"]}}, "terrace's_surface_energy_J_per_m2": {"r²SCAN+rVV10": 1.994, "PBEsol": 1.789, "RPBE": 1.225, "LDA": 1.971}, "terrace's_work_function_eV": {"r²SCAN+rVV10": 4.61, "PBEsol": 4.64, "RPBE": 4.31, "LDA": 4.9}, "bulk_lattices_ang": {"r²SCAN+rVV10": {"a": 3.571}, "PBEsol": {"a": 3.57}, "RPBE": {"a": 3.677}, "LDA": {"a": 3.528}}, "run_times": ["r²SCAN+rVV10 fit of a bulk lattice, in VASP (1 atoms): 269 s on 16 vCPUs (AMD EPYC).", "PBEsol fit of a bulk lattice, in VASP (1 atoms): 50 s on 16 vCPUs (AMD EPYC).", "RPBE fit of a bulk lattice, in VASP (1 atoms): 55 s on 16 vCPUs (AMD EPYC).", "LDA fit of a bulk lattice, in VASP (1 atoms): 34 s on 16 vCPUs (AMD EPYC).", "PBEsol relaxation of a slab, in VASP, 2 runs (36 to 50 atoms): 474 to 875 s each on 32 vCPUs (AMD EPYC).", "r²SCAN+rVV10 single point of a slab, in VASP (50 atoms): 3,311 s on 32 vCPUs (AMD EPYC).", "PBEsol relaxation of a slab, in VASP, 12 runs (4 to 15 atoms): 52 to 843 s each on 16 vCPUs (AMD EPYC).", "r²SCAN+rVV10 single point of a slab, in VASP, 13 runs (4 to 15 atoms): 203 to 3,147 s each on 16 vCPUs (AMD EPYC).", "PBEsol single point of a slab, in VASP, 3 runs (36 to 50 atoms): 950 to 1,512 s each on 32 vCPUs (AMD EPYC, Intel Xeon).", "PBEsol single point of a slab, in VASP, 12 runs (4 to 15 atoms): 69 to 929 s each on 16 vCPUs (AMD EPYC).", "RPBE single point of a slab, in VASP (50 atoms): 1,557 s on 32 vCPUs (AMD EPYC).", "RPBE single point of a slab, in VASP, 12 runs (4 to 15 atoms): 66 to 884 s each on 16 vCPUs (AMD EPYC).", "LDA single point of a slab, in VASP (50 atoms): 2,945 s on 32 vCPUs (AMD EPYC).", "LDA single point of a slab, in VASP, 12 runs (4 to 15 atoms): 57 to 1,353 s each on 16 vCPUs (AMD EPYC)."]}